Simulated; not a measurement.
{"material": "Hf0.5Zr0.5O2 with Cr on 12.5% of the cation sites and compensating vacancies on 3.12% of the O sites, stress-free", "wanted": "its permittivity, stiffness and piezoelectric constants", "series": ["Hf0.5Zr0.5O2 with 4 X on cation sites and 2 anion vacancies, in a cell of 32 formula units, stress-free: the element X changes", "Hf0.5Zr0.5O2 with 2n Cr on cation sites and n anion vacancies, in a cell of 32 formula units, stress-free: the number n changes", "Fluorite oxides with 4 Cr on cation sites and 2 anion vacancies, in a cell of 32 formula units, stress-free: the host changes"], "method": "Plane-wave PAW DFT in our DFT code, at 0 K, in a neutral periodic cell of 32 formula units, Hf14Zr14Cr4O62, with a smooth cutoff centred at 570 eV (510 in HSE06). Structures were searched with the learned potential PET-MAD, and relaxed on the forces of r²SCAN+rVV10. The cations are in one fixed quasi-random arrangement. Vacancies and guest anions are on the lowest sites that a search of each stress-free phase found. The search for the tetragonal phase leans against forms in which Hf and Zr lose their eighth bond, so such a form can lie lower. The cell's edges are relaxed and its angles held, but for the monoclinic one. The moments of Cr start high and parallel, and there is no Hubbard U. Values in r²SCAN, PBEsol, LDA and HSE06 are each relaxed again in that functional, on its own lattice. Gaps are between the last filled and the first empty level on four k-points that include Γ, after a search for lower electronic states. Optical permittivities and Born charges are by perturbation theory, on k-points that our DFT code refines. The ions' harmonic response, the stiffness and the Berry phases are by finite differences on the k-point (¼, ¼, ¼), and in HSE06 on those four points.", "definitions": "Permittivities are relative and at fixed strain, stiffnesses are at fixed field, and piezoelectric constants are the proper ones. All are those of one domain, with no part from moving walls, hopping defects or a change of phase. Axes 1, 2 and 3 are x, y and z, which lie along or near each cell's a, b and c. In the polar phase a is the long axis, and c points along the polarisation as counted from the fluorite structure. The tetragonal phase has a cell like the fluorite's, and its fourfold axis is that of its largest shift, which is usually a. d33f is along c, with the plane across it clamped. A mean is a third of the trace. The effective polar frequency is that at which one vibration with all the Born charges' strength would give the ions' part of the permittivity. The shifts are means along axis 3, for a field or a strain along it, and linearity is tested only there. Coordinations are Hoppe's effective ones.", "known_errors": ["Mean errors of r²SCAN+rVV10 against measurements at room temperature, with marks that were set beforehand: monoclinic and polar fluorites' static permittivity, 17% on 4 values (mark 25%); bulk yttria-stabilised zirconia's static permittivity, 21% on 4 values (mark 20%) and 44% on 1 change with doping, which misses; doped tetragonal and cubic films' static permittivity, 41% on 6 values (mark 25%), which misses; yttria-stabilised zirconia's optical permittivity, 9% on 1 value (mark 10%).", "For HfO2 and its alloys alone, the sizes were off by these amounts: static permittivity −31 to +145% (8 values).", "For ZrO2 and its alloys alone, the sizes were off by these amounts: static permittivity −11 to +27% (6 values); optical permittivity +9% (1 value).", "Laboratories differ by up to about half on these permittivities. Stiffnesses, piezoelectric constants, strained films and uncompensated vacancies weren't checked against measurements.", "Against denser k-meshes, in one or two doped cells, the semilocal permittivities, stiffnesses and e33 moved by 0.2% at most, and the shears' e by under 2%, but the one k-point splits tetragonal HfO2's two equal principal values by up to 6%.", "In 16 polar cells VASP, along our DFT code's patterns of shifts, differed on average by 2.9% in the ions' part of ε33, 3.7% in e33 and 0.6% in C33.", "In 3 doped hafnias, the standard deviation between two or three quasi-random arrangements was 0 to 2% in the monoclinic phase's mean static permittivity, 1 to 5% in the polar one's, 18 to 39% in the tetragonal one's and 7 to 43% in e33.", "In 5 doped zirconias, the standard deviation between two or three quasi-random arrangements was 0 to 1% in the monoclinic phase's mean static permittivity, 1 to 10% in the polar one's, 2 to 7% in the tetragonal one's and 3 to 32% in e33."], "doubts": ["Some of these results are doubtful; see the notes after them."], "phases": {"polar orthorhombic (Pca2₁)": {"mean_static_permittivity": {"r²SCAN+rVV10": 22.8, "r²SCAN": 23.6, "PBEsol": 24.2, "LDA": 23.1, "HSE06": 22.9}, "static_permittivity_11_22_33": {"r²SCAN+rVV10": [19.4, 23.2, 25.6], "r²SCAN": [19.8, 24.2, 26.8], "PBEsol": [20.8, 25.2, 26.7], "LDA": [19.9, 23.9, 25.6], "HSE06": [19.0, 23.2, 26.5]}, "mean_optical_permittivity": {"r²SCAN+rVV10": 4.97, "r²SCAN": 4.94, "PBEsol": 5.55, "LDA": 5.64, "HSE06": 4.55}, "e33_C_per_m2": {"r²SCAN+rVV10": -2.13, "r²SCAN": -2.04, "PBEsol": -1.91, "LDA": -2.05, "HSE06": -2.07}, "e31_C_per_m2": {"r²SCAN+rVV10": -1.42, "r²SCAN": -1.65, "PBEsol": -1.22, "LDA": -0.92, "HSE06": -1.78}, "e32_C_per_m2": {"r²SCAN+rVV10": -1.43, "r²SCAN": -1.44, "PBEsol": -1.32, "LDA": -1.29, "HSE06": -1.45}, "e15_C_per_m2": {"r²SCAN+rVV10": -0.16, "r²SCAN": -0.23, "PBEsol": -0.13, "LDA": -0.02, "HSE06": -0.27}, "e24_C_per_m2": {"r²SCAN+rVV10": 0.52, "r²SCAN": 0.49, "PBEsol": 0.56, "LDA": 0.64, "HSE06": 0.38}, "d33_pm_per_V": {"r²SCAN+rVV10": -5.1, "r²SCAN": -4.8, "PBEsol": -4.7, "LDA": -5.2, "HSE06": -5.0}, "d31_pm_per_V": {"r²SCAN+rVV10": -2.5, "r²SCAN": -4.2, "PBEsol": -2.0, "LDA": -0.3, "HSE06": -5.6}, "d32_pm_per_V": {"r²SCAN+rVV10": -1.3, "r²SCAN": -1.2, "PBEsol": -1.5, "LDA": -1.6, "HSE06": -1.0}, "d15_pm_per_V": {"r²SCAN+rVV10": -2.5, "r²SCAN": -4.2, "PBEsol": -2.3, "LDA": -0.3, "HSE06": -5.7}, "d24_pm_per_V": {"r²SCAN+rVV10": 5.7, "r²SCAN": 5.1, "PBEsol": 6.6, "LDA": 7.4, "HSE06": 2.9}, "d33f_pm_per_V": {"r²SCAN+rVV10": -6.23, "r²SCAN": -5.97, "PBEsol": -5.72, "LDA": -5.87, "HSE06": -6.07}, "C11_C22_C33_GPa": {"r²SCAN+rVV10": [321, 372, 342], "r²SCAN": [292, 367, 342], "PBEsol": [308, 355, 334], "LDA": [347, 377, 351], "HSE06": [270, 372, 344]}, "C23_C13_C12_GPa": {"r²SCAN+rVV10": [121, 93, 133], "r²SCAN": [117, 79, 120], "PBEsol": [120, 97, 131], "LDA": [132, 118, 151], "HSE06": [114, 64, 110]}, "C44_C55_C66_GPa": {"r²SCAN+rVV10": [85, 70, 115], "r²SCAN": [82, 61, 109], "PBEsol": [78, 63, 107], "LDA": [82, 72, 117], "HSE06": [84, 53, 107]}, "Hill_bulk_and_shear_moduli_GPa": {"r²SCAN+rVV10": [191, 98], "r²SCAN": [179, 93], "PBEsol": [187, 90], "LDA": [208, 97], "HSE06": [169, 90]}, "gap_eV": {"r²SCAN+rVV10": 2.13, "r²SCAN": 2.17, "PBEsol": 1.11, "LDA": 0.91, "HSE06": 3.98}, "lattice_constants_A": {"r²SCAN+rVV10": [5.234, 5.016, 5.041], "r²SCAN": [5.254, 5.028, 5.058], "PBEsol": [5.225, 5.009, 5.035], "LDA": [5.173, 4.97, 4.992], "HSE06": [5.25, 5.022, 5.056]}, "what_explains_them_in_r²SCAN+rVV10": {"volume_per_cation_site_A3": 33.09, "density_g_per_cm3": 7.804, "by_element": {"Cr": {"coordination": 5.4, "bond_A": 1.992, "bader_charge_e": 1.86, "mean_born_charge_e": 3.38, "shift_against_O_pm_per_MV_per_cm": 0.49, "shift_against_O_pm_per_percent_of_strain": -1.19}, "Hf": {"coordination": 6.5, "bond_A": 2.118, "bader_charge_e": 2.72, "mean_born_charge_e": 5.21, "shift_against_O_pm_per_MV_per_cm": 0.87, "shift_against_O_pm_per_percent_of_strain": -1.27}, "Zr": {"coordination": 6.5, "bond_A": 2.136, "bader_charge_e": 2.68, "mean_born_charge_e": 5.33, "shift_against_O_pm_per_MV_per_cm": 0.96, "shift_against_O_pm_per_percent_of_strain": -1.67}, "O": {"coordination": 3.3, "bond_A": 2.11, "bader_charge_e": -1.34, "mean_born_charge_e": -2.6}}, "largest_shear_stress_that_the_held_shape_leaves_GPa": 0.9, "anions'_mean_polar_shift_A": 0.237, "moment_muB": 12.0, "vacancies'_and_guest_anions'_sites": [{"what": "anion vacancy", "bonded_sites": ["Cr", "Hf", "Zr", "Zr"], "nearest_dopant_A": 2.1, "nearest_vacancy_A": 6.0}, {"what": "anion vacancy", "bonded_sites": ["Cr", "Cr", "Hf", "Zr"], "nearest_dopant_A": 2.1, "nearest_vacancy_A": 6.0}], "effective_polar_frequency_per_cm": 306, "ions'_part_of_the_permittivity_33": {"linear": 20.7, "between fields of ±1 MV/cm": 20.7}, "with_the_ions_clamped": {"e33_C_per_m2": 0.59, "C33_GPa": 432}, "ions'_part_of_e33_C_per_m2": {"linear": -2.73, "between strains of ±0.5%": -2.73}}}, "tetragonal (P4₂/nmc)": {"mean_static_permittivity": {"r²SCAN+rVV10": 29.8, "r²SCAN": 32.1, "PBEsol": 31.3, "LDA": 27.5, "HSE06": 29.9}, "static_permittivity's_principal_values": {"r²SCAN+rVV10": [21.6, 33.6, 34.2], "r²SCAN": [21.4, 36.7, 38.3], "PBEsol": [23.9, 32.7, 37.2], "LDA": [22.4, 28.1, 31.9], "HSE06": [21.2, 33.7, 34.8]}, "mean_optical_permittivity": {"r²SCAN+rVV10": 5.01, "r²SCAN": 4.98, "PBEsol": 5.6, "LDA": 5.68, "HSE06": 4.6}, "Hill_bulk_and_shear_moduli_GPa": {"r²SCAN+rVV10": [205, 77]}, "gap_eV": {"r²SCAN+rVV10": 2.05, "r²SCAN": 2.06, "PBEsol": 0.98, "LDA": 0.8, "HSE06": 4.02}, "lattice_constants_A": {"r²SCAN+rVV10": [5.132, 5.041, 5.063], "r²SCAN": [5.154, 5.052, 5.075], "PBEsol": [5.122, 5.029, 5.058], "LDA": [5.066, 4.984, 5.018], "HSE06": [5.141, 5.046, 5.067]}, "share_of_Hf_and_Zr_with_eight_bonds_of_those_that_vacancies_allow": {"r²SCAN+rVV10": 0.57, "r²SCAN": 0.57, "PBEsol": 0.48, "LDA": 0.48, "HSE06": 0.57}, "what_explains_them_in_r²SCAN+rVV10": {"volume_per_cation_site_A3": 32.75, "density_g_per_cm3": 7.885, "by_element": {"Cr": {"coordination": 5.6, "bond_A": 1.995, "bader_charge_e": 1.87, "mean_born_charge_e": 3.32, "shift_against_O_pm_per_MV_per_cm": 0.69}, "Hf": {"coordination": 6.6, "bond_A": 2.13, "bader_charge_e": 2.73, "mean_born_charge_e": 5.26, "shift_against_O_pm_per_MV_per_cm": 1.27}, "Zr": {"coordination": 6.7, "bond_A": 2.145, "bader_charge_e": 2.69, "mean_born_charge_e": 5.3, "shift_against_O_pm_per_MV_per_cm": 1.18}, "O": {"coordination": 3.3, "bond_A": 2.118, "bader_charge_e": -1.34, "mean_born_charge_e": -2.6}}, "largest_shear_stress_that_the_held_shape_leaves_GPa": 1.1, "anions'_mean_tetragonal_shift_along_a_b_c_A": [0.26, 0.03, 0.01], "moment_muB": 12.0, "vacancies'_and_guest_anions'_sites": [{"what": "anion vacancy", "bonded_sites": ["Cr", "Hf", "Hf", "Zr"], "nearest_dopant_A": 2.1, "nearest_vacancy_A": 6.3}, {"what": "anion vacancy", "bonded_sites": ["Cr", "Cr", "Zr", "Zr"], "nearest_dopant_A": 2.4, "nearest_vacancy_A": 6.3}], "effective_polar_frequency_per_cm": 258, "ions'_part_of_the_permittivity_33": {"linear": 28.7, "between fields of ±1 MV/cm": 28.9}}}, "monoclinic (P2₁/c)": {"mean_static_permittivity": {"r²SCAN+rVV10": 17.7, "r²SCAN": 18.1, "PBEsol": 18.9, "LDA": 18.0, "HSE06": 17.4}, "static_permittivity's_principal_values": {"r²SCAN+rVV10": [15.0, 18.3, 19.9], "r²SCAN": [15.3, 18.7, 20.3], "PBEsol": [15.9, 19.4, 21.4], "LDA": [15.2, 18.5, 20.5], "HSE06": [14.9, 18.0, 19.5]}, "mean_optical_permittivity": {"r²SCAN+rVV10": 4.83, "r²SCAN": 4.8, "PBEsol": 5.37, "LDA": 5.45, "HSE06": 4.43}, "Hill_bulk_and_shear_moduli_GPa": {"r²SCAN+rVV10": [168, 94]}, "gap_eV": {"r²SCAN+rVV10": 2.01, "r²SCAN": 1.98, "PBEsol": 0.9, "LDA": 0.74, "HSE06": 3.81}, "lattice_constants_A": {"r²SCAN+rVV10": [5.217, 5.066, 5.184], "r²SCAN": [5.251, 5.089, 5.185], "PBEsol": [5.221, 5.064, 5.174], "LDA": [5.161, 5.015, 5.139], "HSE06": [5.258, 5.096, 5.168]}, "what_explains_them_in_r²SCAN+rVV10": {"angles_deg": [90.0, 90.0, 98.6], "volume_per_cation_site_A3": 33.87, "density_g_per_cm3": 7.624, "by_element": {"Cr": {"coordination": 5.4, "bond_A": 1.993, "bader_charge_e": 1.86, "mean_born_charge_e": 3.31, "shift_against_O_pm_per_MV_per_cm": 0.43}, "Hf": {"coordination": 6.5, "bond_A": 2.116, "bader_charge_e": 2.71, "mean_born_charge_e": 5.17, "shift_against_O_pm_per_MV_per_cm": 0.49}, "Zr": {"coordination": 6.6, "bond_A": 2.134, "bader_charge_e": 2.68, "mean_born_charge_e": 5.23, "shift_against_O_pm_per_MV_per_cm": 0.52}, "O": {"coordination": 3.4, "bond_A": 2.109, "bader_charge_e": -1.34, "mean_born_charge_e": -2.56}}, "largest_shear_stress_that_the_held_shape_leaves_GPa": 1.6, "moment_muB": 12.0, "vacancies'_and_guest_anions'_sites": [{"what": "anion vacancy", "bonded_sites": ["Cr", "Hf", "Zr"], "nearest_dopant_A": 2.1, "nearest_vacancy_A": 2.9}, {"what": "anion vacancy", "bonded_sites": ["Cr", "Cr", "Hf", "Hf"], "nearest_dopant_A": 2.1, "nearest_vacancy_A": 2.9}], "effective_polar_frequency_per_cm": 354, "ions'_part_of_the_permittivity_33": {"linear": 13.4, "between fields of ±1 MV/cm": 13.4}}}}, "changes": {"from": "Hf0.5Zr0.5O2, stress-free", "the polar phase's mean static permittivity": {"r²SCAN+rVV10": -0.1, "r²SCAN": 0.0, "PBEsol": 0.0, "LDA": 0.4, "HSE06": 0.2, "methods_agree_on_the_sign": "too close to tell"}, "the polar phase's e33, in C/m²": {"r²SCAN+rVV10": -0.61, "r²SCAN": -0.67, "PBEsol": -0.47, "LDA": -0.44, "HSE06": -0.72, "methods_agree_on_the_sign": "yes"}, "the polar phase's d33 with its plane clamped, in pm/V": {"r²SCAN+rVV10": -2.35, "r²SCAN": -2.49, "PBEsol": -1.9, "LDA": -1.71, "HSE06": -2.75, "methods_agree_on_the_sign": "yes"}, "the tetragonal phase's mean static permittivity": {"r²SCAN+rVV10": -30.4, "r²SCAN": -45.2, "PBEsol": -32.1, "LDA": -18.7, "HSE06": -33.0, "methods_agree_on_the_sign": "yes"}, "the monoclinic phase's mean static permittivity": {"r²SCAN+rVV10": -0.8, "r²SCAN": -0.7, "PBEsol": -0.5, "LDA": -0.5, "HSE06": -0.7, "methods_agree_on_the_sign": "yes"}}, "r²SCAN+rVV10_structure_of_the_polar_phase": {"cell_A": [[10.468, 0.0, 0.0], [0.0, 10.033, 0.0], [0.0, 0.0, 10.082]], "fractional_positions": {"Cr": "0.9892 0.0033 0.9855; 0.7887 0.4935 0.7295; 0.4527 0.5072 0.4948; 0.5099 0.2472 0.2445", "Hf": "0.9826 0.9929 0.5030; 0.0269 0.7566 0.2559; 0.9877 0.4950 0.5012; 0.0164 0.2571 0.7529; 0.7313 0.7551 0.4965; 0.7412 0.2540 0.5186; 0.5127 0.7427 0.7381; 0.5177 0.7574 0.2494; 0.4779 0.4811 0.0114; 0.5188 0.2670 0.7538; 0.2682 0.9936 0.2485; 0.2326 0.7627 0.0032; 0.2346 0.7673 0.5042; 0.2329 0.2536 0.0029", "Zr": "0.0172 0.7621 0.7568; 0.9857 0.4900 0.9963; 0.0146 0.2527 0.2478; 0.7643 0.9848 0.7602; 0.7450 0.0166 0.2500; 0.7239 0.7350 0.9777; 0.7718 0.4992 0.2464; 0.7368 0.2566 0.0064; 0.4907 0.9888 0.9964; 0.4855 0.9971 0.5011; 0.2680 0.9928 0.7569; 0.2671 0.4900 0.7547; 0.2674 0.4868 0.2531; 0.2400 0.2599 0.5020", "O": "0.8714 0.8576 0.8989; 0.8840 0.8537 0.6243; 0.8635 0.8570 0.3502; 0.9305 0.5921 0.8200; 0.8191 0.5922 0.5674; 0.9384 0.5918 0.3235; 0.8260 0.5998 0.0791; 0.8634 0.3541 0.8755; 0.8941 0.3607 0.6275; 0.8491 0.3663 0.3819; 0.8830 0.3569 0.1254; 0.9341 0.0881 0.8251; 0.8211 0.0914 0.5882; 0.9164 0.1029 0.3377; 0.8331 0.0788 0.0795; 0.6111 0.8779 0.8676; 0.6367 0.8889 0.6219; 0.6133 0.8970 0.3709; 0.6517 0.8779 0.1209; 0.6825 0.6421 0.8066; 0.5608 0.6549 0.5605; 0.6784 0.6526 0.3256; 0.5668 0.6481 0.0745; 0.6057 0.3743 0.9034; 0.6531 0.3861 0.6403; 0.6249 0.3881 0.1588; 0.6792 0.1443 0.8417; 0.5722 0.1564 0.5858; 0.6650 0.1807 0.3418; 0.5853 0.1373 0.1052; 0.3657 0.8526 0.8756; 0.3837 0.8578 0.6245; 0.3651 0.8564 0.3731; 0.3875 0.8541 0.1243; 0.4333 0.5859 0.8299; 0.3159 0.5967 0.5741; 0.4329 0.5917 0.3216; 0.3124 0.5880 0.0750; 0.3621 0.3540 0.8800; 0.3906 0.3648 0.6301; 0.3793 0.3607 0.3822; 0.3801 0.3417 0.1321; 0.4358 0.0938 0.8268; 0.3189 0.0934 0.5749; 0.4272 0.0948 0.3227; 0.3200 0.0845 0.0670; 0.1180 0.9014 0.8819; 0.1334 0.8977 0.6296; 0.1166 0.8984 0.3804; 0.1248 0.8956 0.1303; 0.1824 0.6620 0.8264; 0.0703 0.6617 0.5741; 0.1833 0.6613 0.3257; 0.0629 0.6647 0.0731; 0.1156 0.3938 0.8741; 0.1383 0.3938 0.6243; 0.1144 0.3924 0.3744; 0.1329 0.3935 0.1239; 0.1847 0.1631 0.8196; 0.0671 0.1585 0.5717; 0.1808 0.1594 0.3190; 0.0680 0.1571 0.0676"}}, "notes_on_the_results": {"doubts": ["In every method the tetragonal cell has distorted with the cell's own period, and only 48 to 57% of the Hf and Zr that could have eight bonds keep them. That can halve its permittivity."]}, "run_times": ["one phase's search with PET-MAD, and its r²SCAN+rVV10 relaxations in our DFT code, 6 runs (94 atoms): 1,767 to 5,488 s each on 8 vCPUs (AMD EPYC).", "r²SCAN+rVV10 relaxations and responses to fields and strains, for 3 phases, in our DFT code (94 atoms): 11,645 s on 16 vCPUs (AMD EPYC).", "the phases relaxed again in r²SCAN, in our DFT code, with steps from PET-MAD (94 atoms): 1,056 s on 8 vCPUs (AMD EPYC).", "r²SCAN relaxations and responses to fields and strains, for 3 phases, in our DFT code (94 atoms): 4,956 s on 16 vCPUs (AMD EPYC).", "the phases relaxed again in PBEsol, in our DFT code, with steps from PET-MAD (94 atoms): 563 s on 8 vCPUs (AMD EPYC).", "PBEsol relaxations and responses to fields and strains, for 3 phases, in our DFT code (94 atoms): 3,270 s on 16 vCPUs (AMD EPYC).", "the phases relaxed again in LDA, in our DFT code, with steps from PET-MAD (94 atoms): 537 s on 8 vCPUs (AMD EPYC).", "LDA relaxations and responses to fields and strains, for 3 phases, in our DFT code (94 atoms): 2,419 s on 16 vCPUs (AMD EPYC).", "HSE06 relaxations and responses to fields and strains, for 3 phases, in our DFT code (94 atoms): 1,129 s on one H200."]}